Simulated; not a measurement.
{"material": "amorphous C₆₂Si₃₈ at 2.567 g/cm³", "nominal_atomic_percent": {"C": 62.0, "Si": 38.0}, "how_its_cells_were_made": "Learned potentials (NEPs) cooled 6 melts of about 100 atoms (starting temperature 3700 to 4200 K) at 8.1 to 34 K/ps, at the stated density. Of several coolings of each, the amorphous one of lowest energy was annealed by the learned potential PET-MAD. The amorphous ones were 4 from NEP89 and 1 from the NEP fitted to PBEsol. VASP, in r²SCAN+rVV10 without spin, then relaxed each glass's atoms at 0 K. Springs hindered gas molecules from forming while it was hot. The density is an input. So fast a quench leaves far more dangling bonds than a real film has, and the composition may really crystallise or unmix.", "remarks": ["Some of these results are doubtful; see the notes after them."], "cell": "Number 5 of 5. One cell's values scatter about the glass's.", "atoms_in_the_cell": {"C": 62, "Si": 38}, "structure": {"method": "A learned potential's quench, last relaxed in r²SCAN+rVV10 by our DFT code.", "cubic_cell_side_angstrom": 10.544, "positions_angstrom": {"C": [[2.89, 2.07, 7.21], [4.39, 9.31, 5.59], [2.12, 0.68, 1.61], [1.8, 9.94, 10.18], [0.28, 1.02, 4.15], [4.32, 3.82, 8.1], [7.18, 0.19, 0.26], [6.39, 2.46, 1.21], [8.96, 9.63, 2.23], [3.19, 6.03, 5.49], [6.39, 1.98, 5.61], [1.31, 0.63, 5.25], [8.38, 10.01, 5.2], [0.01, 7.53, 1.6], [5.79, 5.47, 9.12], [3.32, 1.18, 1.06], [2.11, 4.86, 9.48], [7.6, 4.91, 4.66], [3.38, 4.38, 1.55], [5.59, 8.62, 5.66], [5.82, 9.0, 8.51], [3.26, 8.63, 3.22], [6.37, 8.01, 1.96], [1.42, 10.24, 0.96], [7.74, 5.63, 1.71], [2.08, 3.62, 8.88], [9.01, 5.2, 1.61], [4.46, 4.98, 8.82], [10.15, 1.91, 9.95], [5.68, 2.51, 2.38], [8.97, 2.54, 6.1], [8.05, 7.42, 6.74], [6.92, 5.13, 8.26], [0.21, 2.91, 1.67], [9.99, 7.05, 4.38], [8.54, 10.37, 7.93], [6.04, 10.37, 3.34], [3.31, 5.67, 9.44], [5.78, 6.11, 10.35], [3.14, 10.14, 9.71], [8.34, 8.02, 10.07], [0.85, 4.99, 10.27], [0.31, 8.49, 6.74], [3.89, 1.81, 6.28], [4.92, 6.24, 3.63], [3.37, 9.39, 6.53], [5.2, 2.32, 6.42], [3.1, 3.12, 8.11], [1.16, 5.17, 2.95], [2.1, 8.3, 3.87], [9.39, 7.08, 9.41], [3.91, 0.53, 10.49], [8.28, 1.69, 3.24], [6.66, 4.08, 7.39], [2.73, 2.64, 3.53], [7.3, 7.65, 3.25], [5.42, 3.35, 7.37], [9.85, 2.14, 0.73], [2.31, 6.38, 6.42], [9.86, 5.4, 6.73], [3.91, 5.6, 4.47], [0.49, 9.56, 9.57]], "Si": [[4.1, 5.92, 0.67], [7.04, 9.71, 1.84], [3.96, 9.13, 8.31], [1.11, 1.58, 6.9], [7.98, 0.93, 6.37], [6.9, 9.09, 4.46], [4.5, 7.5, 2.35], [9.14, 7.88, 2.89], [10.16, 0.51, 8.7], [7.45, 3.55, 5.81], [10.14, 6.2, 0.36], [7.13, 7.02, 0.58], [9.06, 9.02, 6.61], [10.25, 3.55, 6.97], [8.6, 6.14, 8.0], [7.48, 9.51, 9.33], [10.05, 4.26, 2.92], [2.8, 4.48, 3.43], [6.75, 5.84, 3.41], [0.44, 8.01, 8.59], [10.31, 9.26, 0.91], [1.66, 9.34, 5.65], [4.26, 10.07, 3.86], [0.32, 3.41, 9.23], [0.45, 6.78, 6.02], [1.49, 4.29, 1.3], [6.37, 8.01, 7.13], [8.14, 1.67, 1.36], [9.24, 0.14, 3.69], [3.88, 2.67, 2.04], [1.23, 1.78, 2.77], [9.57, 2.52, 4.34], [0.89, 6.98, 3.16], [2.61, 7.04, 8.23], [3.06, 1.28, 4.71], [8.7, 6.11, 5.38], [5.67, 1.16, 0.06], [6.53, 1.57, 3.8]]}}, "density": {"method": "It's an input.", "g_per_cm3": 2.57}, "pressure": {"method": "The static pressure at that density, in r²SCAN+rVV10 by our DFT code.", "known_error": "It was within 1.5 GPa of VASP's in 19 films. It depends on the quench, and isn't a prediction of a deposited film's stress.", "gpa": -0.4}, "thermal_conductivity": {"method": "Calculated by the harmonic theory of Allen and Feldman, in r²SCAN+rVV10 without spin, by our plane-wave PAW DFT code. That relaxed the cell's atoms again at its volume, to 0.003 eV/Å, and found its force constants by perturbation theory, at 500 eV and the k-point (¼, ¼, ¼). They were interpolated to 4×4×4 wavevectors. The long-ranged forces of the Born charges are left out in this cell, where the filled and empty levels at that k-point, which may be a defect's, lie within 0.5 eV, and the levels there are smeared by 0.05 eV. A mode's diffusivity sums its couplings to the others by the heat flux, and we gave that sum's delta function a Gaussian's standard deviation of 1.9 meV, which is four spacings of the lower half of the modes. The modes have Bose–Einstein statistics, and the structure is frozen at every temperature. Anharmonicity, the long free paths of sound waves, any electrons' heat and a film's interfaces are left out.", "known_error": "It failed its check, and can read far too low. For 17 films of silicon nitride, silicon and carbon at room temperature, it gave a median 0.7 of the measured value, and 0.4 to 1.0 for eight in ten. It told them apart no better than one constant does. Hydrogenated silicon came out at a third of the measured value, and a bulk diamond-like carbon at under a tenth. Three carbon films read 0.8 to 1.5 at room temperature, and 0.4 to 0.9 at 100 K.", "cautions": ["Some of these results are doubtful; see the notes after them."], "at_300_k_w_per_m_k": 1.2, "along_x_y_and_z_at_300_k_w_per_m_k": [1.47, 0.976, 1.15], "by_temperature_w_per_m_k": {"100 K": 0.472, "150 K": 0.761, "200 K": 0.966, "250 K": 1.1, "300 K": 1.2, "400 K": 1.32, "500 K": 1.38, "600 K": 1.42}, "notes_on_the_results": {"cautions": ["In this cell, halving or doubling the Gaussian changes the value at 100 K by 17%."]}}, "notes_on_the_results": {"remarks": ["1 of the 6 melts ended with crystallites or stacked layers, and is left out."]}, "run_times": ["r²SCAN+rVV10 relaxation, perturbation theory and Allen–Feldman sums in our DFT code (100 atoms): 500 s on 16 vCPUs (AMD EPYC)."]}